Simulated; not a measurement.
{"formula": "CaLa2YS4", "space_group": "P2/m", "property": "electric field gradients and quadrupole couplings", "method": {"name": "r²SCAN", "program": "dft", "known_error": "In our tests on 74 crystals, 83 quadrupole couplings of various elements lay typically 10% from the measured ones, and within 25% four times in five, though small ones can be far off."}, "notes": ["The gradients are for atoms at rest. Vzz is the tensor's principal value of largest size. A coupling is the size of eQVzz/h, for the isotope's tabulated quadrupole moment Q (Stone, IAEA, INDC(NDS)-0833, 2021). A site's number counts its element's sites in the structure's order."], "caution": "Some of these results are doubtful; see the notes after them.", "structure": {"cell": {"a": 7.001, "b": 4.036, "c": 7.096, "beta": 109.12}, "sites": [["Ca", "1a", 0, 0, 0], ["La", "1f", 0, 0.5, 0.5], ["La", "1g", 0.5, 0, 0.5], ["Y", "1e", 0.5, 0.5, 0], ["S", "2m", 0.2585, 0, 0.7697], ["S", "2n", 0.2471, 0.5, 0.2325]], "relaxed_in": "r²SCAN", "starting_structure": "a calculated one from the Alexandria database"}, "values": {"sites": {"Ca": {"Vzz_1e21_V_per_m2": 0.27, "asymmetry": 0.17, "isotope": "43Ca", "quadrupole_coupling_size_MHz": 0.267, "highest_NQR_line_MHz": 0.057}, "La1": {"Vzz_1e21_V_per_m2": -2.24, "asymmetry": 0.21, "Vzz_axis": "at 51° to its shortest bond (to S)", "isotope": "139La", "quadrupole_coupling_size_MHz": 11.2, "highest_NQR_line_MHz": 2.38}, "La2": {"Vzz_1e21_V_per_m2": -2.82, "asymmetry": 0.19, "Vzz_axis": "at 52° to its shortest bond (to S)", "isotope": "139La", "quadrupole_coupling_size_MHz": 14.1, "highest_NQR_line_MHz": 3.0}, "Y": {"Vzz_1e21_V_per_m2": 0.62, "asymmetry": 0.62}, "S1": {"Vzz_1e21_V_per_m2": -0.72, "asymmetry": 0.06, "isotope": "33S", "quadrupole_coupling_size_MHz": 1.21, "highest_NQR_line_MHz": 0.607}, "S2": {"Vzz_1e21_V_per_m2": 0.67, "asymmetry": 0.01, "isotope": "33S", "quadrupole_coupling_size_MHz": 1.13, "highest_NQR_line_MHz": 0.563}}}, "ground_state": {"method": "r²SCAN", "program": "dft", "energy_above_hull_meV_per_atom": 30, "magnetic_order": "none"}, "notes_on_the_results": {"notes": ["At Ca, Y, S1 and S2, a coarser mesh of k-points may change the gradient by up to a quarter, or by 0.04 × 10²¹ V/m² where it is small."]}, "run_times": {"this_property": ["r²SCAN single point with electric field gradients, 2 runs (8 atoms): 13 s (960 k-points) and 27 s (2,000 k-points) on 16 vCPUs (AMD EPYC)."]}}